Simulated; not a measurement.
{"series": "F at the O vacancy of amorphous SiO₂ in a stack of amorphous SiO₂ on amorphous InGaZnO₄ (model 2), by its depth at interface 2, amorphous InGaZnO₄ over amorphous SiO₂", "what_changes": "its depth, and with it the local bonds and strain, which differ from site to site", "about": "These values are gathered from the members' own records, and the series may have further members that aren't given here. A pair of members is compared in the methods that have both. The methods disagree on it if two put it in opposite orders, each by more than any stated margin, and it's otherwise too close to tell if one is within that margin. Signs are counted likewise. A percentage is null where the mean size is within the margin. Agreement between methods doesn't show that they're right.", "quantities": [{"quantity": "the binding energy against the free atoms or radicals, in eV, with the Fermi level at mid-gap in amorphous InGaZnO₄", "methods_and_checks": ["Plane-wave PAW DFT, with waves that fade out about a cutoff of 510 eV and end at 561, the one k-point (¼, ¼, ¼) and 0.01 eV of Gaussian smearing. The meta-GGA r²SCAN and the screened hybrid HSE06 each relaxed all the atoms, at a fixed lattice. The learned potential PET-MAD proposed the forms. Each defect is in its lowest held charge, and a group such as OH is whole unless a note says otherwise. A layer's band edges are calculated apart, in the same functional on a k-mesh, and lined up by the potential at its inner atoms. They are the bulk material's, and lack a thin layer's confinement, though a monolayer's are those of the lone sheet. A crystal's have r²SCAN's shift from spin–orbit coupling, which nothing else has, and a glass's lie in the tails of its bands. Against 10 measured activation energies of H₂'s reaction with dangling bonds and of the H's loss, with zero-point terms, HSE06 was 0.35 eV off on average (16% of their size). That missed our marks, but beat predicting no change between like cases. The others' mean misses were: HISS 0.36 eV (17%), r²SCAN 0.39 eV (18%). At the Si and Ge of a channel, its barriers counted from H₂ in the gas were on average 0.33 eV too low (21%), and its energies to free an H atom 0.48 eV too high (18%). Some of the measured barriers count from H₂ dissolved in the oxide, which could move that first error by 0.1 eV (6%) either way. Those are all in Si, SiGe, SiC or SiO₂, and no other material's, passivant's or step's energy was checked. r²SCAN's anharmonic X–H stretches were on average 2.6% from 12 measured ones, some of them on free surfaces. That failed our check, as it did no better between like cases than predicting no change. Against 10 measured levels of dangling bonds at Si and SiC under SiO₂, HSE06 was 0.58 eV off on average (28% of the gap). That failed our check, as it did no better between like cases than predicting no change. On Si its +1/0 levels were on average 0.31 eV too low (28%), and its 0/−1 levels 0.13 eV too high (12%). On SiC those of a C adatom over a second-layer C, which may not be the measured centre, were 2.01 eV too high (62%). Against 46 measured levels of main-group defects in bulk crystals, placed in the middle of such stacks' channels, HSE06 gave a value for 43, and was 0.13 eV off on average (7% of the gap). That missed our marks, but beat predicting no change between like cases. Against 24 measured levels of transition metals placed likewise, HSE06 was 0.18 eV off on average (13% of the gap). That passed our check. Against 9 measured levels in insulators, which are less surely assigned, HSE06 gave a value for 7, and was 0.54 eV off on average (8% of the insulator's calculated gap), mostly too low. That missed our marks, but beat predicting no change between like cases. Against 36 measured valence offsets at insulators, HSE06 was 0.73 eV off on average (36% of their size), mostly too low. That missed our marks, but beat predicting no change between like cases. HSE06's isotropic hyperfine couplings were a median of 22% from 9 measured ones. That missed our marks, but beat predicting no change between like cases. For amorphous SiO₂ on amorphous InGaZnO₄ (model 2), the HSE06 barrier for holes from amorphous InGaZnO₄ into amorphous SiO₂, as a mean over its interfaces, is 0.48 eV (30%) under one laboratory's measurement."], "members": [{"member": "at a depth of -0.5 Å (O101, which was bonded to two In and one Si)", "note": "At mid-gap HSE06 has the charge +2 when bare, and +1 with the passivant. Bare: In HSE06's charge +2 the atoms that have moved or rebonded reach nearly or right across the cell, so that form may need its own periodic images. Bare: In HSE06's charge +2 every held start rebonded, so that the defect left the site at which it was made, or spread into the glass. A level to a charge that stayed includes that rearrangement, which needn't be undone when the carrier returns.", "HSE06": 3.52, "HISS": 3.66, "r²SCAN": 4.1}, {"member": "at a depth of 0.5 Å (O176, which was bonded to two Zn and one Si)", "note": "At mid-gap HSE06 has the charge +2 when bare, and +1 with the passivant. Bare: In HSE06 these atoms have left their sites in the clean stack, by up to 1.9 Å: in charge +2 and 0, Si142. The energies and levels of such a charge include that rearrangement. Bare: In charge 0 the atoms ended in different forms in HSE06 and r²SCAN, so part of their difference is one of structure. With the passivant: In HSE06 these atoms have left their sites in the clean stack, by up to 2.1 Å: in charge +1, Si142. The energies and levels of such a charge include that rearrangement. With the passivant: In charge +1 the atoms ended in different forms in HSE06 and r²SCAN, so part of their difference is one of structure.", "HSE06": 4.94, "HISS": 4.99, "r²SCAN": 5.44}, {"member": "at a depth of 1.8 Å (O100, which was bonded to one In and one Si)", "note": "At mid-gap HSE06 has the charge +2 when bare, and +1 with the passivant.", "HSE06": 4.71, "r²SCAN": 5.27}, {"member": "at a depth of 5.7 Å (O132, which was bonded to two Si)", "note": "At mid-gap HSE06 has the charge +2 when bare, and +1 with the passivant. "}]}, {"quantity": "the energy that passivation takes up, in eV, with atoms exchanged with their elements and the Fermi level at mid-gap in amorphous InGaZnO₄", "methods_and_checks": ["Plane-wave PAW DFT, with waves that fade out about a cutoff of 510 eV and end at 561, the one k-point (¼, ¼, ¼) and 0.01 eV of Gaussian smearing. The meta-GGA r²SCAN and the screened hybrid HSE06 each relaxed all the atoms, at a fixed lattice. The learned potential PET-MAD proposed the forms. Each defect is in its lowest held charge, and a group such as OH is whole unless a note says otherwise. A layer's band edges are calculated apart, in the same functional on a k-mesh, and lined up by the potential at its inner atoms. They are the bulk material's, and lack a thin layer's confinement, though a monolayer's are those of the lone sheet. A crystal's have r²SCAN's shift from spin–orbit coupling, which nothing else has, and a glass's lie in the tails of its bands. Against 10 measured activation energies of H₂'s reaction with dangling bonds and of the H's loss, with zero-point terms, HSE06 was 0.35 eV off on average (16% of their size). That missed our marks, but beat predicting no change between like cases. The others' mean misses were: HISS 0.36 eV (17%), r²SCAN 0.39 eV (18%). At the Si and Ge of a channel, its barriers counted from H₂ in the gas were on average 0.33 eV too low (21%), and its energies to free an H atom 0.48 eV too high (18%). Some of the measured barriers count from H₂ dissolved in the oxide, which could move that first error by 0.1 eV (6%) either way. Those are all in Si, SiGe, SiC or SiO₂, and no other material's, passivant's or step's energy was checked. r²SCAN's anharmonic X–H stretches were on average 2.6% from 12 measured ones, some of them on free surfaces. That failed our check, as it did no better between like cases than predicting no change. Against 10 measured levels of dangling bonds at Si and SiC under SiO₂, HSE06 was 0.58 eV off on average (28% of the gap). That failed our check, as it did no better between like cases than predicting no change. On Si its +1/0 levels were on average 0.31 eV too low (28%), and its 0/−1 levels 0.13 eV too high (12%). On SiC those of a C adatom over a second-layer C, which may not be the measured centre, were 2.01 eV too high (62%). Against 46 measured levels of main-group defects in bulk crystals, placed in the middle of such stacks' channels, HSE06 gave a value for 43, and was 0.13 eV off on average (7% of the gap). That missed our marks, but beat predicting no change between like cases. Against 24 measured levels of transition metals placed likewise, HSE06 was 0.18 eV off on average (13% of the gap). That passed our check. Against 9 measured levels in insulators, which are less surely assigned, HSE06 gave a value for 7, and was 0.54 eV off on average (8% of the insulator's calculated gap), mostly too low. That missed our marks, but beat predicting no change between like cases. Against 36 measured valence offsets at insulators, HSE06 was 0.73 eV off on average (36% of their size), mostly too low. That missed our marks, but beat predicting no change between like cases. HSE06's isotropic hyperfine couplings were a median of 22% from 9 measured ones. That missed our marks, but beat predicting no change between like cases. For amorphous SiO₂ on amorphous InGaZnO₄ (model 2), the HSE06 barrier for holes from amorphous InGaZnO₄ into amorphous SiO₂, as a mean over its interfaces, is 0.48 eV (30%) under one laboratory's measurement."], "members": [{"member": "at a depth of -0.5 Å (O101, which was bonded to two In and one Si)", "note": "At mid-gap HSE06 has the charge +2 when bare, and +1 with the passivant. Bare: In HSE06's charge +2 the atoms that have moved or rebonded reach nearly or right across the cell, so that form may need its own periodic images. Bare: In HSE06's charge +2 every held start rebonded, so that the defect left the site at which it was made, or spread into the glass. A level to a charge that stayed includes that rearrangement, which needn't be undone when the carrier returns.", "HSE06": -2.74, "HISS": -3.01, "r²SCAN": -3.25}, {"member": "at a depth of 0.5 Å (O176, which was bonded to two Zn and one Si)", "note": "At mid-gap HSE06 has the charge +2 when bare, and +1 with the passivant. Bare: In HSE06 these atoms have left their sites in the clean stack, by up to 1.9 Å: in charge +2 and 0, Si142. The energies and levels of such a charge include that rearrangement. Bare: In charge 0 the atoms ended in different forms in HSE06 and r²SCAN, so part of their difference is one of structure. With the passivant: In HSE06 these atoms have left their sites in the clean stack, by up to 2.1 Å: in charge +1, Si142. The energies and levels of such a charge include that rearrangement. With the passivant: In charge +1 the atoms ended in different forms in HSE06 and r²SCAN, so part of their difference is one of structure.", "HSE06": -4.16, "HISS": -4.35, "r²SCAN": -4.58}, {"member": "at a depth of 1.8 Å (O100, which was bonded to one In and one Si)", "note": "At mid-gap HSE06 has the charge +2 when bare, and +1 with the passivant.", "HSE06": -3.94, "HISS": -4.16, "r²SCAN": -4.42}, {"member": "at a depth of 5.7 Å (O132, which was bonded to two Si)", "note": "At mid-gap HSE06 has the charge +2 when bare, and +1 with the passivant. "}]}]}